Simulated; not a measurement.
{"formula": "V3Al", "space_group": "Pm-3n", "property": "surface energy and work function", "of": {"face": "(1 1 1)", "termination": "half a plane of V, with Al at 0.70 Å beneath it as cut"}, "method": {"name": "r²SCAN on a slab", "program": "dft"}, "notes": ["The cut leaves half of one plane on each side, and a face that ends in a whole plane can have very different values.", "The cut breaks 37.0 V–V (2.42 to 3.08 Å) and 29.6 V–Al (2.68 to 2.74 Å) bonds per nm², for the two new faces together.", "The slab is bare and stoichiometric. A learned potential (PET-OMat) chose its cut and starting positions, from which r²SCAN relaxed it.", "The remaining notes are on the crystal's structure and ground state.", "A real form can lie above another if it is made at high pressure or temperature. DFT can also misrank two forms, as r²SCAN puts rutile above anatase, and hcp Co above bcc.", "r²SCAN can give a metal moments that are too large, or that the real one lacks, and can choose the wrong order."], "caution": "Some of these results are doubtful; see the notes after them.", "values": {"surface_energy_J_per_m2": null, "work_function_eV": null}, "structure": {"cell": {"a": 4.843}, "sites": [["V", "6c", 0.25, 0, 0.5], ["Al", "2a", 0, 0, 0]], "relaxed_in": "r²SCAN", "starting_structure": "a calculated one from the Materials Project", "slab": {"atoms": 64, "thickness_A": 11.2, "surface_cell": {"a": 6.88, "b": 11.78, "gamma": 90.0}}}, "ground_state": {"method": "r²SCAN", "program": "dft", "energy_above_hull_meV_per_atom": 96, "magnetic_order": "antiferromagnetic"}, "notes_on_the_results": {"notes": ["The slab, or the cell that it's set against, may not have kept the crystal's state of spins and orbitals. So its figures are unreliable, and none is given as a value.", "The remaining notes are on the crystal's structure and ground state.", "The crystal lies 96 meV per atom above another structure of this formula, one from our own calculations in space group Fm-3m.", "In its magnetic order, a distortion strains the crystal by up to 0.9% and shifts atoms by up to 0.06 Å, which is averaged out in the structure that is given."], "on_the_method": {"known_error": "None applies, since it gives no value."}}, "run_times": {"this_property": ["The learned potential PET-OMat, first guess at the structure, which DFT may not use (8 atoms): 7 s on 4 vCPUs (Intel Xeon).", "The learned potential PET-OMat, screening and relaxations of candidate slabs, 3 runs (at most 96 atoms): from 50 s (1 face) to 1.8 min (8 faces) on 16 vCPUs (Intel Xeon), summing to 3.5 min.", "r²SCAN relaxation in a fixed cell, 4 runs (spin-polarised, cell with vacuum): from 16 min (24 atoms, 64 k-points, 12 steps) to 79 min (48 atoms, 24 k-points, 8 steps) on 16 vCPUs, summing to 3.6 h.", "r²SCAN relaxation in a fixed cell (64 atoms, 24 k-points, spin-polarised, cell with vacuum, 8 steps): 3.5 h on 32 vCPUs (AMD EPYC).", "r²SCAN single point, 10 runs (spin-polarised): from 3.6 min (8 atoms, 2,016 k-points) to 54 min (48 atoms, 48 k-points, cell with vacuum) on 16 vCPUs (AMD EPYC), summing to 2.7 h.", "r²SCAN relaxation in a fixed cell, with its SCF unconverged, 4 runs (spin-polarised, cell with vacuum): from 58 min (48 atoms, 25 k-points) to 2.5 h (64 atoms, 24 k-points) on 16 vCPUs (AMD EPYC), summing to 6.8 h.", "r²SCAN relaxation in a fixed cell, unfinished (48 atoms, 25 k-points, spin-polarised, cell with vacuum): 5.0 h on 32 vCPUs (AMD EPYC).", "r²SCAN relaxation in a fixed cell, out of memory (64 atoms, 24 k-points, spin-polarised, cell with vacuum): 5 s on 32 vCPUs (AMD EPYC).", "Together these used 483 vCPU-hours.", "These runs were for 7 cuts of its faces together."]}}